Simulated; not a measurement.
{"formula": "SrHfTeO6", "space_group": "P-31c", "property": "phonon spectrum", "method": {"name": "harmonic phonons by finite displacements in r²SCAN", "program": "The DFT code for the forces and phonopy 4.13 for the interpolation, with our own scripts for the force constants and sums", "known_error": "In our tests of r²SCAN on insulators without moments, the highest optical frequency at Γ, without any longitudinal shift, was typically 1.3% from the measured one (91 crystals) and the entropy at 298 K 1.2% (62), with nine in ten within about 6 and 4%, but one soft polar mode was 30% too low."}, "notes": ["The force constants are from frozen waves at 4 distinct wavevectors, on a superlattice that is at least 10 Å across.", "The LO–TO splitting is from Born charges and ε∞ found by perturbation theory with r²SCAN.", "The optical frequencies at Γ are without the shift of the longitudinal modes.", "The sums over the modes are given whether or not the crystal survives to each temperature, and leave out anharmonicity and thermal expansion.", "An instability between the calculated wavevectors could be missed, as could a weak one to a uniform strain.", "The Debye temperature is that of a Debye spectrum with the same mean frequency, and can lie far from the usual one, which rests on the sound waves.", "The dispersion's lines are in the reciprocal axes of the conventional cell, and run from Γ up to the wave that doubles the primitive cell. A point with * is interpolated, which is least sure for the lowest branches, and can make a real mode imaginary. At ζ = 0 the longitudinal modes have their shift for that direction.", "The values leave out spin–orbit coupling.", "The remaining notes are on the crystal's structure and ground state.", "The gap in r²SCAN is typically 20 to 30% too narrow, by our tests."], "structure": {"cell": {"a": 5.388, "c": 10.554}, "sites": [["Sr", "2b", 0, 0, 0], ["Hf", "2c", "1/3", "2/3", 0.25], ["Te", "2d", "2/3", "1/3", 0.25], ["O", "12i", 0.0217, 0.3886, 0.6468]], "relaxed_in": "r²SCAN", "starting_structure": "a calculated one from the Alexandria database"}, "values": {"has_imaginary_modes": false, "highest_frequency_cm-1": 714, "optical_frequencies_at_gamma_cm-1": [59, 59, 77, 97, 110, 110, 111, 125, 125, 134, 176, 187, 187, 205, 205, 243, 245, 245, 251, 251, 253, 289, 307, 334, 334, 341, 341, 452, 452, 461, 461, 510, 510, 511, 511, 516, 546, 558, 558, 569, 569, 599, 645, 645, 648, 650, 651, 651, 678, 688, 691], "highest_longitudinal_frequency_at_gamma_cm-1": 714, "frequencies_at_zone_boundary_cm-1": {"M": [30, 56, 61, 81, 87, 104, 111, 112, 113, 127, 132, 137, 162, 175, 182, 186, 197, 200, 237, 239, 249, 249, 259, 261, 271, 272, 313, 318, 362, 373, 456, 458, 477, 488, 489, 495, 531, 535, 562, 563, 583, 584, 591, 594, 605, 606, 644, 648, 652, 664, 685, 688, 692, 703], "A": [38, 38, 38, 38, 56, 56, 106, 106, 119, 119, 119, 119, 175, 175, 196, 196, 196, 196, 248, 248, 248, 248, 248, 248, 300, 300, 338, 338, 338, 338, 456, 456, 456, 456, 510, 510, 510, 510, 549, 549, 563, 563, 563, 563, 648, 648, 648, 648, 649, 649, 679, 679, 690, 690], "L": [56, 56, 60, 60, 95, 95, 114, 114, 124, 124, 131, 131, 169, 169, 183, 183, 198, 198, 241, 241, 247, 247, 263, 263, 268, 268, 316, 316, 368, 368, 457, 457, 485, 485, 488, 488, 538, 538, 563, 563, 572, 572, 602, 602, 605, 605, 645, 645, 658, 658, 688, 688, 696, 696]}, "dispersion_cm-1": {"(ζ, 0, 0)": {"ζ = 0": [0, 0, 0, 59, 59, 77, 97, 110, 110, 111, 125, 134, 134, 176, 187, 188, 205, 205, 243, 245, 251, 251, 253, 270, 289, 307, 334, 341, 341, 352, 452, 461, 461, 491, 510, 510, 511, 516, 546, 550, 558, 569, 569, 599, 612, 645, 648, 650, 651, 651, 678, 688, 691, 714], "ζ = 1/4*": [38, 45, 54, 68, 96, 99, 101, 106, 114, 120, 121, 123, 133, 160, 186, 194, 198, 210, 241, 246, 250, 256, 256, 263, 276, 291, 324, 332, 358, 365, 450, 456, 473, 494, 496, 498, 529, 536, 538, 558, 571, 575, 585, 600, 603, 628, 646, 649, 651, 664, 669, 692, 692, 710], "ζ = 1/2": [30, 56, 61, 81, 87, 104, 111, 112, 113, 127, 132, 137, 162, 175, 182, 186, 197, 200, 237, 239, 249, 249, 259, 261, 271, 272, 313, 318, 362, 373, 456, 458, 477, 488, 489, 495, 531, 535, 562, 563, 583, 584, 591, 594, 605, 606, 644, 648, 652, 664, 685, 688, 692, 703]}, "(ζ, ζ, 0)": {"ζ = 0": [0, 0, 0, 59, 59, 77, 97, 110, 110, 111, 125, 134, 134, 176, 187, 188, 205, 205, 243, 245, 251, 251, 253, 270, 289, 307, 334, 341, 341, 352, 452, 461, 461, 491, 510, 510, 511, 516, 546, 550, 558, 569, 569, 599, 612, 645, 648, 650, 651, 651, 678, 688, 691, 714], "ζ = 1/3*": [61, 61, 92, 92, 101, 103, 106, 106, 116, 116, 130, 134, 175, 175, 184, 184, 185, 189, 236, 236, 247, 247, 264, 271, 273, 273, 312, 312, 363, 373, 455, 455, 479, 489, 489, 495, 529, 529, 569, 569, 580, 583, 583, 585, 610, 610, 645, 645, 665, 668, 686, 686, 694, 694], "ζ = 1/2": [30, 56, 61, 81, 87, 104, 111, 112, 113, 127, 132, 137, 162, 175, 182, 186, 197, 200, 237, 239, 249, 249, 259, 261, 271, 272, 313, 318, 362, 373, 456, 458, 477, 488, 489, 495, 531, 535, 562, 563, 583, 584, 591, 594, 605, 606, 644, 648, 652, 664, 685, 688, 692, 703]}, "(0, 0, ζ)": {"ζ = 0": [0, 0, 0, 59, 59, 77, 106, 110, 110, 111, 125, 125, 170, 176, 187, 187, 205, 205, 245, 245, 248, 251, 251, 253, 289, 307, 334, 334, 341, 341, 452, 452, 461, 461, 510, 510, 511, 511, 546, 553, 558, 558, 569, 569, 645, 645, 648, 650, 651, 651, 678, 679, 688, 691], "ζ = 1/4*": [20, 20, 30, 53, 53, 72, 106, 109, 113, 113, 123, 123, 172, 176, 189, 189, 202, 202, 246, 246, 248, 250, 250, 251, 293, 305, 335, 335, 340, 340, 453, 453, 460, 460, 510, 510, 511, 511, 547, 552, 560, 560, 567, 567, 646, 646, 649, 650, 650, 650, 678, 679, 689, 691], "ζ = 1/2": [38, 38, 38, 38, 56, 56, 106, 106, 119, 119, 119, 119, 175, 175, 196, 196, 196, 196, 248, 248, 248, 248, 248, 248, 300, 300, 338, 338, 338, 338, 456, 456, 456, 456, 510, 510, 510, 510, 549, 549, 563, 563, 563, 563, 648, 648, 648, 648, 649, 649, 679, 679, 690, 690]}}, "density_of_states": {"bin_width_cm-1": 40, "percent_of_modes": [1, 6, 10, 7, 7, 4, 12, 3, 3, 3, 0, 5, 6, 5, 8, 4, 8, 7]}, "mean_frequency_cm-1": 363, "mean_frequency_by_element_cm-1": {"Sr": 125, "Hf": 155, "Te": 258, "O": 455}, "debye_temperature_of_the_mean_frequency_K": 697, "widest_gap_cm-1": 76, "branch_groups": [{"branches": 18, "range_cm-1": [0, 211], "kinetic_energy_percent": {"Sr": 32, "Hf": 26, "O": 26, "Te": 16}}, {"branches": 12, "range_cm-1": [226, 374], "kinetic_energy_percent": {"O": 74, "Te": 16}}, {"branches": 24, "range_cm-1": [450, 714], "kinetic_energy_percent": {"O": 94}}], "zero_point_energy_meV_per_atom": 67.6, "vibrational_free_energy_meV_per_atom": {"50 K": 67, "100 K": 65, "200 K": 55, "298 K": 37, "600 K": -52, "1000 K": -226}, "vibrational_entropy_J_per_K_mol_atoms": {"50 K": 2.0, "100 K": 6.0, "200 K": 13.9, "298 K": 20.6, "600 K": 35.4, "1000 K": 47.5}, "isochoric_heat_capacity_J_per_K_mol_atoms": {"50 K": 3.7, "100 K": 8.2, "200 K": 14.8, "298 K": 18.8, "600 K": 23.0, "1000 K": 24.2}, "isochoric_specific_heat_at_298_K_J_per_g_K": 0.345, "mean_on_site_force_constant_N_per_m": {"Sr": 93, "Hf": 394, "Te": 756, "O": 227}, "rms_displacement_along_one_axis_at_298_K_Å": {"Sr": 0.091, "Hf": 0.079, "Te": 0.068, "O": 0.092}, "rms_displacement_along_one_axis_at_0_K_Å": {"Sr": 0.042, "Hf": 0.031, "Te": 0.03, "O": 0.056}, "rms_displacement_by_axis_at_298_K_Å": {"Sr": {"c": 0.078, "perpendicular to c": 0.097}, "Hf": {"c": 0.101, "perpendicular to c": 0.065}, "Te": {"c": 0.076, "perpendicular to c": 0.063}, "O": {"c": 0.096, "perpendicular to c": 0.09}}}, "ground_state": {"method": "r²SCAN", "program": "dft", "energy_above_hull_meV_per_atom": 12, "magnetic_order": "none"}, "notes_on_the_results": {"notes": ["The zone's boundary is listed only where a wave doubles the cell. The softest mode there has 50% of its kinetic energy on Hf, 32% on Sr and 11% on O. Sr moves furthest."]}, "run_times": {"this_property": ["r²SCAN single point (18 atoms, 96 k-points): 21 s on 4 vCPUs (AMD EPYC).", "r²SCAN single point, 47 runs: from 11 s (18 atoms, 96 k-points) to 31 s (36 atoms, 48 k-points) on 16 vCPUs (AMD EPYC), summing to 19 min.", "r²SCAN DFPT permittivity and Born charges with their ground state (18 atoms, 48 k-points, further k-points of its own for the field's response): 16 s on 16 vCPUs (AMD EPYC).", "phonopy, phonon spectrum and thermal properties from given force constants (18 atoms): 7 s on 4 vCPUs (Intel Xeon).", "phonopy, phonon density of states from given force constants (18 atoms): 5 s on 4 vCPUs (Intel Xeon).", "phonopy, phonon dispersion from given force constants (18 atoms): 2 s on 4 vCPUs (Intel Xeon).", "Together these used 5.1 vCPU-hours."]}}